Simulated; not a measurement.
{"formula": "NiSc2SnO6", "space_group": "R3", "property": "magnetic ordering temperature, exchange couplings and magnons", "method": {"name": "r²SCAN+U (U = 2.4 eV on Ni) fit to collinear orders' energies, with a classical Monte Carlo", "program": "The DFT code and UppASD 6.0.2", "known_error": "On oxides and fluorides with a U it was mostly too low, and came within a quarter of the measured ordering temperature for 7 of 9 in our first test but only 1 of 11 in a second, where it gave 0.1 to 2 times the measured one, and it was far too high for a ferromagnetic iodide."}, "notes": ["The couplings are from the energies of collinear orders, with the relaxed crystal held. 18 runs were made, in cells of up to 40 atoms. The k-meshes have 24 to 49 points.", "The magnons are from linear spin-wave theory without anisotropy.", "The Curie–Weiss temperature is much rougher than an ordering temperature, and can have the wrong sign where couplings compete.", "A coupling's neighbours are the number of such pairs that an atom of its first site has, on average.", "With the same couplings, quantum spins S would have mean-field and Curie–Weiss temperatures (S + 1)/S times as large as these classical ones.", "With a U the couplings and magnons may still be too strong. Classical spins order too low, which can hide that in the temperature.", "The values leave out spin–orbit coupling.", "The remaining notes are on the crystal's structure and ground state.", "In our tests on oxides of divalent Mn or Ni, the gap in r²SCAN with a U was mostly too narrow, by up to 1.8 eV.", "r²SCAN+U can choose the wrong magnetic order, or give one to a crystal that really has none."], "values": {"neel_temperature_K": 5.4, "mean_field_temperature_K": 7.2, "curie_weiss_temperature_K": -4.8, "model_keeps_the_order": true, "magnon_bandwidth_meV": 2.0, "fastest_magnon_speed_km_per_s": 1.1, "slowest_magnon_speed_km_per_s": 0.62, "mean_spins_with_what_they_induce_μB": {"Ni": 2.0}, "chief_couplings": [{"pair": "Ni–Ni", "distance_Å": 5.28, "neighbours": 6, "spins": "parallel", "J_meV": 0.05}, {"pair": "Ni–Ni", "distance_Å": 5.63, "neighbours": 6, "spins": "opposed", "J_meV": -0.27}, {"pair": "Ni–Ni", "distance_Å": 7.72, "neighbours": 6, "spins": "opposed", "J_meV": 0.01}, {"pair": "Ni–Ni", "distance_Å": 9.15, "neighbours": 6, "spins": "parallel", "J_meV": 0.0}]}, "structure": {"cell": {"a": 5.283, "c": 14.205}, "sites": [["Ni", "3a", 0, 0, 0], ["Sc", "3a", 0, 0, 0.2093], ["Sc", "3a", 0, 0, 0.7071], ["Sn", "3a", 0, 0, 0.4995], ["O", "9b", 0.0036, 0.7041, 0.6002], ["O", "9b", 0.0086, 0.3076, 0.1015]], "relaxed_in": "r²SCAN+U (U = 2.4 eV on Ni)", "starting_structure": "a calculated one from the Alexandria database"}, "ground_state": {"method": "r²SCAN+U", "program": "dft", "energy_above_hull_meV_per_atom": 59, "magnetic_order": "antiferromagnetic"}, "notes_on_the_results": {"notes": ["They are fitted to E = −Σ J e·e over pairs of unit vectors, so a positive J favours parallel spins. There are 6 couplings, out to 9.4 Å, which take in those of longer bonds. Of the couplings, 2 are too small to tell from none, and taken as none. The fit misses the energies by 0.00 meV per spin, where those energies span 1.6 meV per spin.", "All of one atom's couplings add up to: Ni +1.86 meV. In such a sum each counts as positive where it favours this order. In the model, parallel spins lie 1.6 meV per spin above this order, with the structure held.", "In the model this order is stable against every small turn, so no spiral, canting or other order lies lower."]}, "run_times": {"this_property": ["r²SCAN+U single point, 2 runs (20 atoms, 49 k-points, spin-polarised): 19 to 28 s each on 4 vCPUs (AMD EPYC).", "r²SCAN+U single point, 16 runs (spin-polarised): from 14 s (20 atoms, 48 k-points) to 44 s (40 atoms, 24 k-points) on 16 vCPUs (AMD EPYC), summing to 7.2 min.", "UppASD, classical Heisenberg Monte Carlo temperature scan with the model's ground state and spin waves (2 spins and 24 couplings per cell, supercells of some thousands of spins): 31 s on 16 vCPUs (AMD EPYC).", "Together these used 2.1 vCPU-hours."]}}